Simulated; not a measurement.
{"formula": "Ca2Mg6Zn", "space_group": "C2/m", "property": "orbital make-up of the electronic states", "method": {"name": "r²SCAN, with Löwdin's projections of the states", "program": "our DFT code", "known_error": "In our tests on 61 crystals, our DFT code and VASP agreed within 0.05 eV on a centre and 1 point on a share nine times in ten, but another choice of orbitals often changes a share by 10 to 60% of itself, and typically moves a centre by 0.1 eV, or by 0.3 for an early metal's d and 0.7 for a metal's p."}, "notes": ["Our DFT code projects the states on free atoms' orbitals, made orthogonal by Löwdin's method, and our own script averages over energy, so counts and shares are approximate.", "A shell's centre is the mean energy of the middle 80% of its filled states, over all its element's atoms, and its marks are the means around their 10% and 90% points. Its count includes its share of the bonds, so a formally empty shell has one too.", "In our tests against measurement (in arXiv:1505.05245 and arXiv:2007.11150), r²SCAN put the d states of Zn and Cd 1.6 to 3.2 eV too high.", "Energies are from the Fermi level, and states are counted down to −17 eV. A shell may have gaps between its marks, so its centre is a mean and needn't be a level. Weight in a distant band can pull a mark far out, and the centre too.", "Densities of states are of both spins, and are converged to about 5%, except beside narrow peaks and in dips. Those at the Fermi level are averaged over about 0.1 eV, so beside a steep edge they take in its tail.", "The empty d shell of Ca is projected on for the shares, and not for the counts.", "The d shell of Ca is wide enough to take in part of the neighbours' states, so its weight at the Fermi level can be too high."], "caution": "Some of these results are doubtful; see the notes after them.", "structure": {"cell": {"a": 10.39, "b": 6.478, "c": 6.906, "beta": 98.51}, "sites": [["Ca", "4i", 0.3393, 0, 0.1177], ["Mg", "4i", 0.1359, 0, 0.6979], ["Mg", "8j", 0.1124, 0.2624, 0.3441], ["Zn", "2a", 0, 0, 0]], "relaxed_in": "r²SCAN", "starting_structure": "a calculated one from the Alexandria database"}, "values": {"filled_shells": {"Zn 3d": {"electrons_per_atom": 10.0, "centre_eV": -7.23, "lower_mark_eV": -7.3, "upper_mark_eV": -7.1}}, "states_at_the_fermi_level_per_eV_per_atom": 0.48, "mean_states_per_eV_per_atom_in_ranges_from_the_fermi_level": {"−1.5 to 0 eV": 0.48, "−0.3 to 0 eV": 0.5, "0 to 0.3 eV": 0.47, "0 to 1.5 eV": 0.53}, "shares_at_the_fermi_level_percent": {"Ca 3d": 32, "the rest": 68}, "states_at_the_fermi_level_per_eV_per_atom_of_its_element": {"Ca 3d": 0.69, "Zn 3d": 0.004}}, "ground_state": {"method": "r²SCAN", "program": "our DFT code", "energy_above_hull_meV_per_atom": 73, "magnetic_order": "none"}, "notes_on_the_results": {"notes": ["Within 1.5 eV of the Fermi level the density of states, per eV and atom and averaged over about 0.1 eV, is highest (0.58) at +1.35 eV. Within 1.5 eV of the Fermi level it is lowest (0.40) at the lower end of that range.", "The rest of the states lies in shells that aren't named, such as most elements' outer s, or in no orbital, as between the atoms. At the Fermi level it is so large that the named shells are a poor description. Most metals' empty p shells aren't projected on, so their neighbours' counts and shares take in part of that weight."]}, "run_times": {"this_property": ["Our DFT code, r²SCAN single point with density of states, 2 runs (9 atoms, 245 k-points, 1,440-point k-mesh for the density of states): 27 to 44 s each on 16 vCPUs.", "Of these, the runs added for the analysis of the shells (methods run: r²SCAN) used 7.2 vCPU-minutes.", "Of these, the runs added for the analysis of the Fermi level (methods run: r²SCAN) used 12 vCPU-minutes.", "A calculation may also rest on runs that weren't added for it."]}}